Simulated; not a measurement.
{"formula": "Hf2AlB2", "space_group": "Cmmm", "property": "relaxed structure and formation energy", "method": {"name": "r²SCAN", "program": "dft", "known_error": "On alloys and other crystals with few anions or none in our tests, it missed measured formation enthalpies by 0.05 eV per atom and volumes by 1.5% on average. Its competing phases and elements may have used any of our builds. Put on one zero, their energies agreed within 0.13 meV per atom in nine of ten, but about one magnetic run in fifty ended in another state."}, "notes": ["A learned potential took the relaxation's first steps, and DFT finished it. No distortion of lower symmetry was looked for, except any that an order of spins or orbitals brings, so the crystal may be unstable against one.", "The values with spin–orbit coupling rest on a further run, with no atom moved. All the others leave it out.", "The hull is built from a list of measured and predicted phases of these elements, in the same method. Most of those were relaxed by a learned potential and then loosely by DFT, which in a few left the potential's cell as it was.", "In our tests the cohesive energies of 22 transition metals missed by 0.4 eV per atom on average, and a compound carries its elements' errors in proportion.", "The states at the Fermi level are averaged over about 0.1 eV.", "The formation energy is relative to hcp Hf, fcc Al and α-rhombohedral B.", "Our list of phases has no other structure of this formula, so none was compared."], "values": {"formation_energy_eV_per_atom": -0.749, "energy_above_hull_meV_per_atom": 82, "cohesive_energy_eV_per_atom": 6.49, "band_gap_eV": 0.0, "states_at_fermi_level_per_eV_per_atom": 0.23, "unenhanced_sommerfeld_coefficient_mJ_per_K2_per_mol_of_atoms": 0.55, "density_g_per_cm3": 10.25, "volume_Å3_per_atom": 13.14, "magnetic_order": "none", "formation_energy_with_spin_orbit_eV_per_atom": -0.751, "band_gap_with_spin_orbit_eV": 0.0, "states_at_fermi_level_with_spin_orbit_per_eV_per_atom": 0.26, "dimensions_of_bonding": 3, "is_polar": false, "nearest_neighbours_Å": {"B–B": 1.82, "Hf–B": 2.48, "Al–B": 2.49}, "neighbours": {"Hf": "6 B (2 at 2.48 and 4 at 2.52 Å), 4 Al at 2.89 Å and 7 Hf at 3.02 to 3.54 Å", "Al": "2 B at 2.49 Å (180° apart), 8 Hf at 2.89 Å and 2 Al at 3.16 Å", "B": "2 B at 1.82 Å (121° apart), 6 Hf (2 at 2.48 and 4 at 2.52 Å) and 1 Al at 2.49 Å"}, "lowest_mixture_of_other_formulas": [{"formula": "HfB2", "space_group": "P6/mmm", "share_of_atoms": 0.6, "formation_energy_eV_per_atom": -1.07, "structure_is_from": "the Materials Project"}, {"formula": "Hf6Al7", "space_group": "R-3m", "share_of_atoms": 0.26, "formation_energy_eV_per_atom": -0.489, "structure_is_from": "Alexandria"}, {"formula": "Hf4Al3", "space_group": "P6/mmm", "share_of_atoms": 0.14, "formation_energy_eV_per_atom": -0.446, "structure_is_from": "the Materials Project"}], "energy_above_that_mixture_meV_per_atom": 82}, "structure": {"cell": {"a": 3.16, "b": 11.755, "c": 3.537}, "sites": [["Hf", "4i", 0, 0.1404, 0], ["Al", "2c", 0.5, 0, 0.5], ["B", "4j", 0, 0.2882, 0.5]], "relaxed_in": "r²SCAN", "before_relaxation": {"source": "a calculated one from the Open Quantum Materials Database", "space_group": "Cmmm", "cell": {"a": 3.173, "b": 11.822, "c": 3.535}, "sites": [["Hf", "4i", 0, 0.1405, 0], ["Al", "2c", 0.5, 0, 0.5], ["B", "4j", 0, 0.2882, 0.5]]}}, "notes_on_the_results": {"notes": ["No lower state came from starting with parallel spins."]}, "run_times": {"relaxation_and_ground_state": ["The learned potential PET-MAD, first guess at the structure, which DFT may not use (5 atoms): 7 s on 4 vCPUs (AMD EPYC).", "r²SCAN single point, 5 runs (5 atoms): from 5 s (450 k-points, light settings) to 17 s (1,512 k-points) on 4 vCPUs (Intel Xeon), summing to 51 s.", "r²SCAN relaxation (5 atoms, 576 k-points, 5 steps): 18 s on 4 vCPUs (Intel Xeon).", "r²SCAN relaxation (5 atoms, 1,512 k-points, 4 steps): 10 s on 16 vCPUs (AMD EPYC).", "r²SCAN single point with band energies (5 atoms, 720 k-points, bands at 550 k-points): 21 s on 4 vCPUs (Intel Xeon).", "r²SCAN single point with density of states (5 atoms, 288 k-points, 2,304-point k-mesh for the density of states): 13 s on 4 vCPUs (Intel Xeon).", "r²SCAN+SOC single point with density of states (5 atoms, 288 k-points, 2,304-point k-mesh for the density of states): 13 s on 16 vCPUs (Intel Xeon).", "Together these used 13 vCPU-minutes."]}}